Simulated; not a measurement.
{"formula": "RhCu8", "space_group": "I4/mmm", "property": "relaxed structure and formation energy", "method": {"name": "r²SCAN", "program": "dft", "known_error": "On alloys and other crystals with few anions or none in our tests, it missed measured formation enthalpies by 0.05 eV per atom and volumes by 1.5% on average. Its competing phases and elements may have used any of our builds. Put on one zero, their energies agreed within 0.13 meV per atom in nine of ten, but about one magnetic run in fifty ended in another state."}, "notes": ["A learned potential took the relaxation's first steps, and DFT finished it. No distortion of lower symmetry was looked for, except any that an order of spins or orbitals brings, so the crystal may be unstable against one.", "The hull is built from a list of measured and predicted phases of these elements, in the same method. Most of those were relaxed by a learned potential and then loosely by DFT, which in a few left the potential's cell as it was.", "In our tests the cohesive energies of 22 transition metals missed by 0.4 eV per atom on average, and a compound carries its elements' errors in proportion.", "The states at the Fermi level are averaged over about 0.1 eV.", "A label such as Cu1 counts that element's sites, in the structure's order.", "The formation energy is relative to fcc Rh and fcc Cu.", "Our list of phases has no other structure of this formula, so none was compared."], "values": {"formation_energy_eV_per_atom": 0.007, "energy_above_hull_meV_per_atom": 7, "cohesive_energy_eV_per_atom": 4.06, "band_gap_eV": 0.0, "states_at_fermi_level_per_eV_per_atom": 0.39, "unenhanced_sommerfeld_coefficient_mJ_per_K2_per_mol_of_atoms": 0.92, "density_g_per_cm3": 9.6, "volume_Å3_per_atom": 11.75, "magnetic_order": "none", "dimensions_of_bonding": 3, "is_polar": false, "nearest_neighbours_Å": {"Cu–Cu": 2.5, "Rh–Cu": 2.56}, "neighbours": {"Rh": "12 Cu (4 at 2.56 and 8 at 2.58 Å) [cuboctahedron]", "Cu1": "10 Cu (4 at 2.52, 4 at 2.57 and 2 at 2.58 Å) and 2 Rh at 2.58 Å [cuboctahedron]", "Cu2": "11 Cu at 2.50 to 2.57 Å and 1 Rh at 2.56 Å [cuboctahedron]"}, "shortest_distances_of_other_pairs_Å": {"Rh–Rh": 3.64}, "lowest_mixture_of_other_formulas": [{"formula": "Cu", "share_of_atoms": 0.889}, {"formula": "Rh", "share_of_atoms": 0.111}], "energy_above_that_mixture_meV_per_atom": 7}, "structure": {"cell": {"a": 7.619, "c": 3.643}, "sites": [["Rh", "2a", 0, 0, 0], ["Cu", "8h", 0.3306, 0.3306, 0], ["Cu", "8i", 0.336, 0, 0]], "relaxed_in": "r²SCAN", "before_relaxation": {"source": "a calculated one from the Alexandria database", "space_group": "I4/mmm", "cell": {"a": 7.716, "c": 3.699}, "sites": [["Rh", "2a", 0, 0, 0], ["Cu", "8h", 0.3309, 0.3309, 0], ["Cu", "8i", 0.3361, 0, 0]]}}, "notes_on_the_results": {"notes": ["The relaxed crystal is itself among the listed phases, one from Alexandria.", "No lower state came from starting with parallel or opposed spins."]}, "run_times": {"relaxation_and_ground_state": ["The learned potential PET-MAD, first guess at the structure, which DFT may not use (9 atoms): 12 s on 4 vCPUs (AMD EPYC).", "r²SCAN single point, 8 runs: from 7 s (9 atoms, 360 k-points, light settings) to 33 s (18 atoms, 160 k-points, spin-polarised, light settings) on 4 vCPUs (AMD EPYC), summing to 2.0 min.", "r²SCAN single point, 2 runs (18 atoms, spin-polarised, light settings): 16 s (160 k-points) and 19 s (180 k-points) on 16 vCPUs (AMD EPYC).", "r²SCAN relaxation (9 atoms, 360 k-points, 5 steps): 16 s on 4 vCPUs (AMD EPYC).", "r²SCAN relaxation (9 atoms, 1,029 k-points, 6 steps): 15 s on 16 vCPUs (AMD EPYC).", "r²SCAN single point with band energies (9 atoms, 375 k-points, bands at 229 k-points): 10 s on 16 vCPUs (AMD EPYC).", "Together these used 26 vCPU-minutes."]}}